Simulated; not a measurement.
{"formula": "MnU2N3", "space_group": "Immm", "property": "band gap", "method": {"name": "HSE06, without phonons or spin–orbit coupling", "program": "dft", "known_error": "In our tests HSE06 left no gap in two magnets that are measured to have one of about 1 eV or more."}, "notes": ["The calculation keeps the crystal's symmetry, so it could miss a gap that needs orbitals or charges to order, or atoms to pair.", "The remaining notes are on the crystal's structure and ground state.", "A partly filled 5f shell has several states in r²SCAN, and a calculation can end in one that is up to 0.1 eV per atom above the lowest, with another gap and another ranking of the magnetic orders. In our tests, r²SCAN's volumes for metals with moments on uranium ran from 4% too small to 7% too large. In our tests against measurement, r²SCAN bound U₂N₃ too strongly, by 0.12 to 0.15 eV per atom, though it had UN's formation energy right.", "DFT can miss strong correlation in the 5f bands of uranium, so the real states at the Fermi level may be quite different.", "r²SCAN can give a metal moments that are too large, or that the real one lacks, and can choose the wrong order."], "caution": "The crystal's structure or ground state is in some doubt; see the notes after the results.", "structure": {"cell": {"a": 3.359, "b": 3.803, "c": 12.154}, "sites": [["Mn", "2a", 0, 0, 0], ["U", "4i", 0, 0, 0.3545], ["N", "2d", 0.5, 0, 0.5], ["N", "4i", 0, 0, 0.1669]], "relaxed_in": "r²SCAN", "starting_structure": "a calculated one from the Materials Project"}, "values": {"band_gap_eV": 0.0}, "ground_state": {"method": "r²SCAN", "program": "dft", "energy_above_hull_meV_per_atom": 2, "band_gap_eV": 0.0, "band_gap_with_spin_orbit_eV": 0.0, "magnetic_order": "ferrimagnetic"}, "notes_on_the_results": {"notes": ["Neither spin has a gap at the Fermi level in HSE06.", "The remaining notes are on the crystal's structure and ground state.", "The ground state's moments on uranium are the spins alone, without the orbital moments that spin–orbit coupling brings. The real moments on uranium, and their order, may be quite different, and in many such metals they vanish."]}, "run_times": {"this_property": ["HSE06 single point with band energies, 4 runs (6 atoms, 243 k-points, spin-polarised): from 5.5 min (bands at 12 k-points) to 9.2 min (bands at 11 k-points) on 16 vCPUs (AMD EPYC), summing to 26 min.", "PBEsol+U single point, 3 runs (6 atoms, 40 k-points, spin-polarised): 7 to 10 s each on 4 vCPUs (AMD EPYC), summing to 25 s.", "PBEsol+U search for the lowest filling of the orbitals (6 atoms, 40 k-points, spin-polarised, light settings): 38 s on 4 vCPUs (AMD EPYC).", "Together these used 7.0 vCPU-hours."]}}